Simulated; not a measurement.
{"formula": "CrP4", "space_group": "C2/c", "property": "relaxed structure and ground state", "method": {"name": "r²SCAN0", "program": "dft", "in_general": "The crystal is relaxed with density functional theory in a plane-wave PAW code, using r²SCAN0, a hybrid of r²SCAN with a quarter of exact exchange, with spin. DFT starts from a learned potential's guess (PET-MAD or PET-OMat) where that lies near the starting structure, and from the starting structure too where the guess goes far. A few collinear magnetic orders are tried wherever a moment survives, and the relaxation keeps the starting symmetry unless such an order lowers it. All this is at 0 K, for perfectly ordered crystals, without zero-point energy, spin–orbit coupling, a Hubbard U or long-range dispersion forces. Here r²SCAN relaxes each crystal first and searches its magnetic orders. r²SCAN0 then relaxes it again on a coarser k-mesh, and its energy is corrected to the usual mesh by the change that r²SCAN shows between the two. In HSE06, where we tested it, that leaves an error of about 2 meV per atom in an insulator, and up to 20 in a metal. Where both functionals give a crystal no moments and a gap of over 0.15 eV, and r²SCAN shows that the coarser mesh displaces its structure, that is corrected in the same way."}, "values": {"volume_Å3_per_atom": 15.88, "density_g_per_cm3": 3.68, "formation_energy_eV_per_atom": -0.261, "band_gap_eV": 1.65, "least_direct_gap_eV": 2.12, "magnetic_order": "antiferromagnetic", "net_spin_moment_μB_per_formula_unit": 0.0, "largest_atomic_spin_moment_μB": 1.98}, "structure": {"cell": {"a": 5.185, "b": 10.926, "c": 6.043, "beta": 111.96}, "sites": [["Cr", "4e", 0, 0.0763, 0.25], ["P", "8f", 0.226, 0.2666, 0.8138], ["P", "8f", 0.2266, 0.4191, 0.3148]], "relaxed_in": "r²SCAN0", "starting_structure": "a calculated one from the Materials Project", "before_relaxation": {"space_group": "C2/c", "cell": {"a": 5.174, "b": 10.696, "c": 5.725, "beta": 110.62}, "sites": [["Cr", "4e", 0, 0.061, 0.25], ["P", "8f", 0.2263, 0.2801, 0.8097], ["P", "8f", 0.2274, 0.4114, 0.3226]]}}, "notes_on_the_results": {"notes": ["Relaxed CrP₄: space group C2/c, 10 atoms in the primitive cell, 15.88 Å³ per atom, 3.68 g/cm³", "Neighbours: Cr has 6 P (4 at 2.35 and 2 at 2.48 Å) [CrP₆ octahedron, angles 86 to 94°]. P1 has 3 P (1 at 2.18, 1 at 2.20 and 1 at 2.22 Å) and 1 Cr at 2.35 Å. P2 has 2 P at 2.18 and 2.22 Å and 2 Cr at 2.35 and 2.48 Å. The shortest Cr–Cr distance is 3.45 Å.", "Formation energy: −0.261 eV per atom, from antiferromagnetic bcc Cr (space group Im-3m) and black P (space group Cmce; measured enthalpies usually start from red P or else from white P, which lies higher).", "Magnetism: undecided, since r²SCAN0 can't rank its best parallel and opposed orders. The results here are for the one that is antiferromagnetic, with no net moment. Spins are opposed in all of the Cr–Cr pairs at 3.45 Å and in none at 4.94 Å. The spins form alternating (1 0 −1) layers, 2.3 Å apart. The moments within atomic spheres, whose radii are about 0.4 of each atom's shortest bond and so grow with it, are Cr ±1.98 μB. r²SCAN searched the magnetic orders from 22 collinear starts, and its best with opposed spins was then relaxed in r²SCAN0, as were parallel spins. In r²SCAN0 it lies 16.6 meV per Cr below them, give or take 100 on these k-meshes, which is too little to rank them. The order that can't be ranked against this one has a net moment. So that difference isn't given as the energy between orders. In r²SCAN itself, the best order with opposed spins lies 5.2 meV per Cr below parallel spins. The parallel state has little or no gap there.", "r²SCAN had relaxed the crystal to 15.54 Å³ per atom.", "Band gap (r²SCAN0): 1.65 eV, indirect. The least direct gap is 2.12 eV. That is in the zone of the magnetic cell, which is twice as large as the crystal's primitive cell and folds its bands. On this structure r²SCAN's gap is 0.29 eV, and its least direct gap is 0.48 eV."]}, "run_times": {"this_calculation": ["r²SCAN single point, 9 runs: from 6 s (10 atoms, 60 k-points, spin-polarised) to 17 s (10 atoms, 288 k-points) on 4 vCPUs, summing to 1.7 min.", "r²SCAN single point, 34 runs: from 5 s (10 atoms, 240 k-points, spin-polarised, light settings) to 63 s (20 atoms, 288 k-points, spin-polarised) on 16 vCPUs, summing to 9.3 min.", "r²SCAN relaxation, 7 runs: from 7 s (10 atoms, 120 k-points, 6 steps) to 41 s (20 atoms, 60 k-points, spin-polarised, 7 steps) on 16 vCPUs, summing to 2.5 min.", "r²SCAN0 single point, 4 runs: from 20 s (10 atoms, 60 k-points) to 75 s (10 atoms, 60 k-points, spin-polarised) on 16 vCPUs, summing to 2.9 min.", "r²SCAN0 single point, 6 runs (spin-polarised): from 2.3 min (10 atoms, 60 k-points) to 12 min (20 atoms, 30 k-points) on 16 vCPUs, summing to 36 min.", "r²SCAN0 relaxation, 2 runs (spin-polarised): 7.4 min (10 atoms, 60 k-points, 6 steps) and 26 min (20 atoms, 30 k-points, 5 steps) on 16 vCPUs.", "r²SCAN0 relaxation (20 atoms, 30 k-points, spin-polarised, 6 steps): 2.8 min on 16 vCPUs (AMD EPYC).", "r²SCAN single point with band energies, 3 runs (20 atoms, 126 k-points, spin-polarised): from 10 s (bands at 34 k-points) to 23 s (bands at 146 k-points) on 16 vCPUs (AMD EPYC), summing to 45 s.", "r²SCAN0 single point with band energies (20 atoms, 24 k-points, bands at 6 k-points, spin-polarised): 99 s on 16 vCPUs (Intel Xeon).", "Together these used 24 vCPU-hours."]}}